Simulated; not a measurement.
{"formula": "La3Rh4Ga4", "space_group": "C2/m", "property": "relaxed structure and formation energy", "method": {"name": "r²SCAN", "program": "dft", "known_error": "On alloys and other crystals with few anions or none in our tests, it missed measured formation enthalpies by 0.05 eV per atom and volumes by 1.5% on average. Its competing phases and elements may have used any of our builds. Put on one zero, their energies agreed within 0.13 meV per atom in nine of ten, but about one magnetic run in fifty ended in another state."}, "notes": ["A learned potential took the relaxation's first steps, and DFT finished it. No distortion of lower symmetry was looked for, except any that an order of spins or orbitals brings, so the crystal may be unstable against one.", "The hull is built from a list of measured and predicted phases of these elements, in the same method. Most of those were relaxed by a learned potential and then loosely by DFT, which in a few left the potential's cell as it was.", "In our tests the cohesive energies of 22 transition metals missed by 0.4 eV per atom on average, and a compound carries its elements' errors in proportion.", "The states at the Fermi level are averaged over about 0.1 eV.", "A label such as La1 counts that element's sites, in the structure's order.", "The formation energy is relative to double hcp La, fcc Rh and α-Ga.", "Our list of phases has no other structure of this formula, so none was compared."], "values": {"formation_energy_eV_per_atom": -0.845, "energy_above_hull_meV_per_atom": 45, "cohesive_energy_eV_per_atom": 4.93, "band_gap_eV": 0.0, "states_at_fermi_level_per_eV_per_atom": 0.65, "unenhanced_sommerfeld_coefficient_mJ_per_K2_per_mol_of_atoms": 1.53, "density_g_per_cm3": 8.0, "volume_Å3_per_atom": 20.88, "magnetic_order": "none", "dimensions_of_bonding": 3, "is_polar": false, "nearest_neighbours_Å": {"Rh–Ga": 2.46, "La–Rh": 3.22}, "neighbours": {"La1": "4 Rh at 3.23 Å and 8 Ga at 3.31 Å", "La2": "8 Rh at 3.22 to 3.38 Å and 6 Ga (2 at 3.25, 2 at 3.27 and 2 at 3.28 Å)", "Rh1": "4 Ga (2 at 2.46, 1 at 2.50 and 1 at 2.51 Å), 4 Rh at 3.05 Å and 4 La (2 at 3.22, 1 at 3.29 and 1 at 3.30 Å) [distorted cuboctahedron]", "Rh2": "3 Ga (2 at 2.47 and 1 at 2.52 Å) and 6 La (2 at 3.23, 2 at 3.26 and 2 at 3.38 Å)", "Ga1": "5 Rh at 2.46 to 2.52 Å and 4 La (2 at 3.27 and 2 at 3.28 Å)", "Ga2": "2 Rh at 2.47 Å, 1 Ga at 2.57 Å and 6 La (2 at 3.25 and 4 at 3.31 Å)"}, "lowest_mixture_of_other_formulas": [{"formula": "LaRhGa", "space_group": "Pnma", "share_of_atoms": 0.545, "formation_energy_eV_per_atom": -0.883, "structure_is_by_analogy": true}, {"formula": "LaRh2Ga2", "space_group": "I4/mmm", "share_of_atoms": 0.455, "formation_energy_eV_per_atom": -0.9, "structure_is_from": "OQMD"}], "energy_above_that_mixture_meV_per_atom": 45}, "structure": {"cell": {"a": 25.068, "b": 4.235, "c": 4.385, "beta": 99.31}, "sites": [["La", "2a", 0, 0, 0], ["La", "4i", 0.1514, 0, 0.6604], ["Rh", "4i", 0.2508, 0, 0.2507], ["Rh", "4i", 0.4017, 0, 0.9086], ["Ga", "4i", 0.2997, 0, 0.7958], ["Ga", "4i", 0.448, 0, 0.4515]], "relaxed_in": "r²SCAN", "before_relaxation": {"source": "a calculated one from the Alexandria database", "space_group": "C2/m", "cell": {"a": 24.965, "b": 4.228, "c": 4.447, "beta": 96.91}, "sites": [["La", "2a", 0, 0, 0], ["La", "4i", 0.1514, 0, 0.6841], ["Rh", "4i", 0.2516, 0, 0.2509], ["Rh", "4i", 0.4022, 0, 0.9311], ["Ga", "4i", 0.3009, 0, 0.7841], ["Ga", "4i", 0.448, 0, 0.4623]]}}, "notes_on_the_results": {"notes": ["No lower state came from starting with parallel spins."]}, "run_times": {"relaxation_and_ground_state": ["The learned potential PET-MAD, first guess at the structure, which DFT may not use (11 atoms): 14 s on 4 vCPUs (AMD EPYC).", "r²SCAN single point, 2 runs (11 atoms): 33 s (144 k-points, light settings) and 46 s (49 k-points, spin-polarised) on 4 vCPUs (Intel Xeon).", "r²SCAN single point, 2 runs (11 atoms, 144 k-points, spin-polarised, light settings): 9 to 12 s each on 16 vCPUs.", "r²SCAN relaxation, 3 runs (11 atoms): from 33 s (200 k-points, 9 steps) to 50 s (196 k-points, 9 steps) on 16 vCPUs (Intel Xeon), summing to 1.9 min.", "r²SCAN single point with band energies (11 atoms, 200 k-points, bands at 256 k-points): 32 s on 16 vCPUs (Intel Xeon).", "Together these used 51 vCPU-minutes."]}}